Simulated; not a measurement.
{"formula": "CaNb6Sn6", "space_group": "P6/mmm", "property": "Mössbauer parameters", "of": {"nucleus": "119Sn"}, "method": {"name": "r²SCAN", "program": "dft", "known_error": "In our tests its isomer shifts missed 27 measured ones by 0.12 mm/s on average, and its splittings were typically a quarter off, and too large for tin(II)."}, "notes": ["The parameters are for atoms at rest. Velocities are for the γ ray of 23.87 keV. The splitting has the sign of eQVzz, for the excited level's tabulated quadrupole moment Q of −132 mb (Stone, IAEA, INDC(NDS)-0833, 2021). A site's number counts its element's sites in the structure's order.", "The isomer shift is against CaSnO₃ or SnO₂, from the density at the nucleus by a straight line that is fitted to the measured shifts of 27 sites. How well it ranks similar crystals hasn't been tested.", "Spin–orbit coupling is left out, which can move the gradients at and beside Sn. In our tests it moved some heavy elements' by next to nothing, and Bi's in Bi₂Se₃ by over half."], "values": {"sites": {"Sn1": {"isomer_shift_mm_per_s": 1.76, "quadrupole_splitting_mm_per_s": 1.68, "Vzz_1e21_V_per_m2": -20.3, "asymmetry": 0, "Vzz_axis": "along c"}, "Sn2": {"isomer_shift_mm_per_s": 1.9, "quadrupole_splitting_mm_per_s": 2.15, "Vzz_1e21_V_per_m2": -25.9, "asymmetry": 0, "Vzz_axis": "along c"}, "Sn3": {"isomer_shift_mm_per_s": 1.82, "quadrupole_splitting_mm_per_s": -2.66, "Vzz_1e21_V_per_m2": 32.0, "asymmetry": 0, "Vzz_axis": "along c (towards a neighbouring Ca)"}}, "mean_isomer_shift_mm_per_s": 1.83}, "structure": {"cell": {"a": 5.789, "c": 9.721}, "sites": [["Ca", "1a", 0, 0, 0], ["Nb", "6i", 0.5, 0, 0.2509], ["Sn", "2c", "1/3", "2/3", 0], ["Sn", "2d", "1/3", "2/3", 0.5], ["Sn", "2e", 0, 0, 0.308]], "relaxed_in": "r²SCAN", "starting_structure": "a calculated one, made by putting other elements into a structure from the Materials Project or the Crystallography Open Database and relaxing it with the learned potential PET-OMat"}, "ground_state": {"method": "r²SCAN", "program": "dft", "energy_above_hull_meV_per_atom": 0, "magnetic_order": "none"}, "notes_on_the_results": {"notes": ["By Löwdin's projections, Sn1's valence shell holds 1.31 s and 2.91 p electrons, of which the p orbital along the axis of Vzz holds 1.09 electrons, and the two across it 0.91 each on average; Sn2's valence shell holds 1.35 s and 2.71 p electrons, of which the p orbital along the axis of Vzz holds 1.07 electrons, and the two across it 0.82 each on average; Sn3's valence shell holds 1.35 s and 2.86 p electrons, of which the p orbital along the axis of Vzz holds 0.74 electrons, and the two across it 1.06 each on average. These counts move charge from anions to cations, so they compare only between sites with like neighbours, and to about 0.03 electron. In our tests such counts followed large changes of a gradient, but not always those of about 10%. In a few test crystals an s electron was worth about +3.6 mm/s of shift, and a p electron −0.4."]}, "run_times": {"this_property": ["r²SCAN single point with electric field gradients (13 atoms, 847 k-points): 10 s on 16 vCPUs (AMD EPYC).", "r²SCAN single point with electric field gradients (13 atoms, 405 k-points): 18 s on 4 vCPUs (AMD EPYC).", "r²SCAN single point (13 atoms, 405 k-points): 33 s on 4 vCPUs (AMD EPYC).", "Together these used 6.1 vCPU-minutes."]}}